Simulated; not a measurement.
{"step": "Ni(CH2CHCH2)* → Ni(CH2CHCH)* + H*", "face": "δ-Ni₂Si(100)", "about": "Part of a network of reactions for the thermal atomic layer deposition of Ni2Si on itself. The slab was cut from the crystal at rev-vdW-DF2's lattice (a = 5.016, b = 3.715, c = 7.040 Å), and is 6.9 Å thick, with its lowest 44% of atoms held and Ni outermost. In rev-vdW-DF2 it had the lowest surface energy, by only 1 to 3%, of 57 endings of 9 low-index faces that aren't polar, each in its smallest cell, at chemical potentials midway between those of the film's equilibria with its two neighbouring solids. In rev-vdW-DF2's tests of this slab with Cl, CO and an adatom, a finer k-mesh than the energies' moved an energy of adsorption by up to 0.007 eV (0.5%), a wider cell (where the site was the same) by 0.009 eV (0.7%), and more held layers by 0.07 eV (5.0%), where the percentages are of those energies' mean size. The film is taken to be this form of the crystal, though it may grow in another, or be amorphous.", "method": "Plane-wave PAW DFT in our DFT code. rev-vdW-DF2 made the structures and vibrations, from starts that learned potentials proposed, and r²SCAN+rVV10, optB88-vdW and RPBE are single points on those structures. optB88-vdW is close kin to rev-vdW-DF2, so their agreement shows little, and RPBE has no dispersion, so it binds large fragments too weakly. A star marks what is adsorbed. Each fragment is alone in its cell on a clean face, where a film that grows is crowded and rough. Energies are electronic, with no zero-point energy unless they say so. The slab is Ni48Si24, with its lowest 32 atoms held, in a cell of 1.05 nm² by 22.5 Å, with a dipole correction. Its k-mesh is 2×2 shifted for structures and 3×3 for energies, which are extrapolated from a Gaussian smearing of 0.2 eV. Each energy had a search for lower electronic states. rev-vdW-DF2's also tested for a magnet, and the other methods have spin only where it found one. Wavenumbers are with the slab held still, so by the reduced mass the stretch of a bond to one of its atoms is too low, by up to about half where that atom is much the lighter. Reactants and products are each at their lowest found, and apart, from runs that aren't among those timed here. Atoms count as bonded within 1.22 times the sum of their covalent radii plus 0.1 Å, and hollows of different stacking aren't told apart.", "search": "The learned potential PET-MAD began 18 scans and 40 guesses with the bonds half made, and refined the lowest, which it also tried at 24 other places. Another learned potential climbed from 32 copies of the lowest tops. DFT tried 4 of the lowest paths, and a lower one may exist. Moves between sites and conformers are taken to be faster than the step. One calculator jumped between all these structures, which is the likely cause of any warning on its trajectory's energy.", "known_errors": ["Against 15 barriers of small molecules on Ru, Rh, Ir and NiAl, derived from measurements (three are those of functionals that match molecular beams, one of them RPBE), the mean absolute error was 0.41 eV (46% of the mean size) in rev-vdW-DF2, 0.50 (55%) in r²SCAN+rVV10, 0.35 (39%) in optB88-vdW and 0.16 (18%) in RPBE. On average rev-vdW-DF2 put the 7 from the gas 0.56 eV (77%) too low, the 5 splittings on the surface 0.29 eV (31%) too low and the 3 recombinations 0.28 eV (22%) too high. In rev-vdW-DF2, 29 differences between them of over 0.2 eV (0.87 on average) were 58% off, and 86% had the right sign. So rev-vdW-DF2 missed our pass mark (0.2 eV and 25%, with differences under 50% off and 85% right in sign). RPBE met it. Trends between faces are barely tested. No measured case had a halogen, a precursor or a large ligand, or was on Mo or a silicide.", "In all 26 whole reactions that were checked against tabulated enthalpies (of metal halides, carbonyls and RuO₄), all four methods put the way from the gaseous precursor to the film too far uphill, by a mean 1.6 to 1.9 eV a molecule (47% to 57% of the mean size). Their spread doesn't show this error, and how it's shared among the steps is unknown.", "A random 162 steps were searched again on PET-MAD alone, about three times as hard and from another seed. In rev-vdW-DF2 its top was over 0.1 eV lower (about 14% of a typical barrier) in 24, and that much higher in 11. Only 10 of the lower ones were converged saddles that lead to the products, and those were at most 0.5 eV lower.", "As a test of the program alone, VASP made r²SCAN+rVV10 single points on the same structures for 1099 steps of smaller fragments without spin. Its barriers differed from our DFT code's by a mean 0.004 eV (0.6% of their mean size), and by at most 0.03."], "outcome": "The top is a saddle that was converged on DFT's forces, with a negative curvature along its mode. DFT relaxations from its two sides gave the structures before and after it. Those could stop at 0.05 eV/Å, so either may be a shelf and no true minimum.", "top_above_the_reactants_eV": {"rev-vdW-DF2": 0.77, "r²SCAN+rVV10": 0.78, "optB88-vdW": 0.85, "RPBE": 0.86, "range": "0.09 eV, 11% of their mean size (0.08 eV without RPBE)"}, "reaction_energy_eV": {"rev-vdW-DF2": 0.53, "r²SCAN+rVV10": 0.52, "optB88-vdW": 0.61, "RPBE": 0.59, "range": "0.09 eV, 16% of their mean size (0.09 eV without RPBE)", "signs": "agree"}, "rates": {"about": "By transition-state theory, at kT/h over the highest in free energy of the top and the two sides, with no tunnelling, diffusion or count of equivalent paths. Where two fragments meet, a constant is per site, and is to be multiplied by both coverages. The adsorbate's atoms vibrate harmonically on a rigid slab, with imaginary modes and those under 50 cm⁻¹ raised to that, which understates the entropy of what is loosely bound.", "°C": [200, 300, 400], "forward": {"rev-vdW-DF2_zero_point_change_to_the_top_eV": -0.15, "rev-vdW-DF2_prefactor_over_the_top_at_300_°C_per_s": "3.5e+12", "log10_rate_constant_per_s": {"rev-vdW-DF2": [5.9, 7.1, 8.0], "r²SCAN+rVV10": [5.7, 7.0, 7.9], "optB88-vdW": [4.9, 6.3, 7.3], "RPBE": [4.9, 6.3, 7.2], "range": [1.0, 0.8, 0.8], "range_without_RPBE": [1.0, 0.8, 0.7]}}, "backward": {"rev-vdW-DF2_zero_point_change_to_the_top_eV": -0.01, "rev-vdW-DF2_prefactor_over_the_top_at_300_°C_per_s": "4.4e+12", "log10_rate_constant_per_s": {"rev-vdW-DF2": [10.1, 10.6, 11.0], "r²SCAN+rVV10": [9.9, 10.4, 10.8], "optB88-vdW": [10.1, 10.6, 10.9], "RPBE": [9.8, 10.3, 10.7], "range": [0.3, 0.3, 0.3], "range_without_RPBE": [0.2, 0.2, 0.2]}}}, "in_rev-vdW-DF2": {"apart": {"Ni(CH2CHCH2)*": "Ni to 3 Ni and 2 Si; C to 1 Ni (×3)", "Ni(CH2CHCH)*": "Ni to 2 Ni and 2 Si; C to 1 Ni and 1 Si; C to 1 Ni; H to 1 Ni", "H*": "H to 2 Ni"}, "along_the_path": {"before": {"eV_against_the_top_on_the_structures_mesh": -0.78, "parting_C2–H3_Å": 1.13, "bonded": "Ni to 4 Ni and 2 Si; C to 1 Ni (×3)"}, "top": {"eV_against_the_top_on_the_structures_mesh": 0.0, "parting_C2–H3_Å": 1.8, "bonded": "Ni to 4 Ni and 2 Si; C to 1 Ni (×3); H to 1 Ni"}, "after": {"eV_against_the_top_on_the_structures_mesh": -0.3, "parting_C2–H3_Å": 2.61, "bonded": "Ni to 4 Ni and 2 Si; C to 1 Ni (×2); H to 2 Ni; C to 2 Ni"}}, "at_the_top": {"bonds_to_the_slab_Å": {"Ni1–Si(s)": [2.25, 2.29], "Ni1–Ni(s)": [2.38, 2.52, 2.69, 2.75], "C2–Ni(s)": [1.93], "H3–Ni(s)": [1.51], "C5–Ni(s)": [2.1], "C7–Ni(s)": [2.08]}, "own_bonds_Å": {"Ni1–C2": 1.96, "C2–H4": 1.11, "C2–C5": 1.45, "C5–H6": 1.1, "C5–C7": 1.44, "C7–H8": 1.09, "C7–H9": 1.1}, "bader_charge_e": -0.46, "bader_charges_e": {"Ni1": 0.01, "C2": -0.27, "H3": -0.07, "H4": 0.04, "C5": -0.1, "H6": 0.04, "C7": -0.19, "H8": 0.04, "H9": 0.04}, "work_function_eV": {"clean": 4.95, "with_it": 4.38}, "d_band_centre_of_the_bonded_atoms_when_clean_eV": -1.56, "largest_move_of_a_slab_atom_Å": 0.52, "wavenumbers_cm-1": "767i 101 135 168 194 216 308 315 395 425 515 569 713 780 819 911 945 1029 1171 1205 1354 1406 1803 2901 2933 3006 3075", "structure_Å": "Ni1 0.00 0.00 0.52; C2 1.36 0.81 1.67; H3 3.07 1.20 1.25; H4 1.37 0.10 2.52; C5 0.79 2.09 1.99; H6 0.01 2.06 2.77; C7 1.26 3.40 1.62; H8 0.80 4.23 2.17; H9 2.35 3.49 1.48; Ni(s) -1.05 -1.01 -1.82; Ni(s) 0.67 0.81 -1.61; Si(s) 1.11 -1.51 -0.73; Si(s) -1.61 1.12 -0.66; Ni(s) 2.46 0.37 0.15; Ni(s) 0.05 2.66 0.10"}}, "run_times": ["a search for a fragment's poses with the learned potential PET-MAD (81 atoms): 751 s on 16 vCPUs (AMD EPYC).", "a search for a step's saddles with the learned potential PET-MAD (81 atoms): 722 s on 16 vCPUs (AMD EPYC).", "rev-vdW-DF2 search for a saddle and its ends in our DFT code, with the learned potential PET-MAD choosing the steps, 2 runs (81 atoms): 453 to 1,229 s each on 16 vCPUs (AMD EPYC).", "rev-vdW-DF2 relaxation of a slab in our DFT code (72 atoms): 23 s on 16 vCPUs (AMD EPYC).", "rev-vdW-DF2 single point on a slab in our DFT code, with a search for lower electronic states, 3 runs (72 to 81 atoms): 21 to 210 s each on 16 vCPUs (AMD EPYC).", "r²SCAN+rVV10 single point on a slab in our DFT code, with a search for lower electronic states, 2 runs (72 to 81 atoms): 89 to 217 s each on 16 vCPUs (AMD EPYC).", "optB88-vdW single point on a slab in our DFT code, with a search for lower electronic states, 2 runs (72 to 81 atoms): 32 to 160 s each on 16 vCPUs (AMD EPYC, Intel Xeon).", "RPBE single point on a slab in our DFT code, with a search for lower electronic states, 2 runs (72 to 81 atoms): 26 to 35 s each on 16 vCPUs (AMD EPYC).", "searches for saddles and their ends with a learned potential, and not DFT (81 atoms): 40 s on one shared H100.", "rev-vdW-DF2 force constants of an adsorbate by finite differences in our DFT code, 2 runs (81 atoms): 366 to 564 s each on 16 vCPUs (AMD EPYC)."]}